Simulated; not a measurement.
{"formula": "Y3MgPd8", "space_group": "R3m", "property": "electric field gradients and quadrupole couplings", "method": {"name": "r²SCAN", "program": "our DFT code", "known_error": "In our tests on 74 crystals, 83 quadrupole couplings of various elements lay typically 10% from the measured ones, and within 25% four times in five, though small ones can be far off."}, "notes": ["The gradients are for atoms at rest. Vzz is the tensor's principal value of largest size. A coupling is the size of eQVzz/h, for the isotope's tabulated quadrupole moment Q (Stone, IAEA, INDC(NDS)-0833, 2021). A site's number counts its element's sites in the structure's order."], "caution": "Some of these results are doubtful; see the notes after them.", "values": {"sites": {"Y1": {"Vzz_1e21_V_per_m2": 0.14, "asymmetry": 0.0}, "Y2": {"Vzz_1e21_V_per_m2": 0.59, "asymmetry": 0.0}, "Y3": {"Vzz_1e21_V_per_m2": 1.66, "asymmetry": 0.0}, "Mg": {"Vzz_1e21_V_per_m2": -0.25, "asymmetry": 0.0, "Vzz_axis": "along c (towards a neighbouring Y)", "isotope": "25Mg", "quadrupole_coupling_size_MHz": 1.18, "highest_NQR_line_MHz": 0.355}, "Pd1": {"Vzz_1e21_V_per_m2": -9.25, "asymmetry": 0.0, "isotope": "105Pd", "quadrupole_coupling_size_MHz": 148, "highest_NQR_line_MHz": 44.3}, "Pd2": {"Vzz_1e21_V_per_m2": -11.5, "asymmetry": 0.0, "isotope": "105Pd", "quadrupole_coupling_size_MHz": 184, "highest_NQR_line_MHz": 55.1}, "Pd3": {"Vzz_1e21_V_per_m2": -11.0, "asymmetry": 0.28, "isotope": "105Pd", "quadrupole_coupling_size_MHz": 176, "highest_NQR_line_MHz": 52.0}, "Pd4": {"Vzz_1e21_V_per_m2": -10.6, "asymmetry": 0.14, "isotope": "105Pd", "quadrupole_coupling_size_MHz": 170, "highest_NQR_line_MHz": 50.8}}}, "structure": {"cell": {"a": 5.367, "c": 26.353}, "sites": [["Y", "3a", 0, 0, 0], ["Y", "3a", 0, 0, 0.1285], ["Y", "3a", 0, 0, 0.5137], ["Mg", "3a", 0, 0, 0.6361], ["Pd", "3a", 0, 0, 0.318], ["Pd", "3a", 0, 0, 0.8181], ["Pd", "9b", 0.1667, 0.8333, 0.4016], ["Pd", "9b", 0.1677, 0.8323, 0.9015]], "relaxed_in": "r²SCAN", "starting_structure": "a guess, made by putting other elements into a known structure and scaling its cell"}, "ground_state": {"method": "r²SCAN", "program": "our DFT code", "energy_above_hull_meV_per_atom": 112, "magnetic_order": "none"}, "notes_on_the_results": {"notes": ["The gradient at Pd1, Pd2, Pd3 and Pd4 is what is left of large parts that cancel. In our repeats of gradients over 0.3 × 10²¹ V/m² that passed our other checks, our DFT code's and VASP's sizes differed by over a quarter at 3 of 36 sites of Pd and 12 of 55 of Pt.", "At Y1, Y2, Y3, Pd1, Pd2, Pd3 and Pd4, a coarser mesh of k-points may change the gradient by up to a quarter, or by 0.04 × 10²¹ V/m² where it is small."]}, "run_times": {"this_property": ["Our DFT code, r²SCAN single point with electric field gradients (12 atoms, 864 k-points): 20 s on 16 vCPUs (Intel Xeon).", "Our DFT code, r²SCAN single point with electric field gradients (12 atoms, 500 k-points): 62 s on 4 vCPUs (Intel Xeon).", "Together these used 9.5 vCPU-minutes."]}}